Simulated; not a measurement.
{"formula": "LaAuTeS", "space_group": "R-3m", "property": "band gap", "method": {"name": "HSE06, without phonons or spin–orbit coupling, but for the values that name the coupling", "program": "dft"}, "notes": ["HSE06's band edges were sought on its k-mesh, at points where the ground state's bands lie at or near their edges, and where its own levels pointed to a narrower gap. So a place that symmetry doesn't fix is usually taken from those bands, and is only rough.", "The change that spin–orbit coupling makes to the gap is from HSE06 made self-consistent with it.", "The gap with the coupling is the one to compare with measurement.", "In our tests on 16 gaps under 4 eV, HSE06 with the coupling was 0.2 eV narrower than measured on average, and it can be 1 eV narrower in an ionic crystal.", "Coordinates of k are in the reciprocal axes of the conventional cell."], "caution": "Some of these results are doubtful; see the notes after them.", "values": {"band_gap_eV": 0.2, "gap_type": "indirect", "valence_top_at": "Γ", "conduction_bottom_at": "zone-boundary point k = (0, 0, 1.5)", "least_direct_gap_eV": 0.29, "least_direct_gap_at": "near k = (0, 0, 0.78)", "band_gap_with_spin_orbit_eV": 0.06, "least_direct_gap_with_spin_orbit_eV": 0.14}, "structure": {"cell": {"a": 4.662, "c": 36.004}, "sites": [["La", "6c", 0, 0, 0.1138], ["Au", "6c", 0, 0, 0.28], ["Te", "6c", 0, 0, 0.3818], ["S", "6c", 0, 0, 0.1949]], "relaxed_in": "r²SCAN+rVV10", "starting_structure": "a calculated one from the Alexandria database"}, "ground_state": {"method": "r²SCAN+rVV10", "program": "dft", "energy_above_hull_meV_per_atom": 99, "band_gap_eV": 0.0, "band_gap_with_spin_orbit_eV": 0.0, "magnetic_order": "none"}, "notes_on_the_results": {"notes": ["At their nearest, the two edges' k-points lie 0.26 Å⁻¹ apart.", "In so narrow a gap the coupling may have inverted the bands, which this calculation doesn't check.", "The remaining notes are on the crystal's structure and ground state.", "The ground state's bands, in r²SCAN+rVV10, touch or overlap only slightly, and that functional can close a real gap."], "on_the_method": {"known_error": "In our tests on 27 semiconductors to which it gave under 1 eV, HSE06 missed the measured gap by 0.2 eV on average."}}, "run_times": {"this_property": ["HSE06 single point with band energies, 5 runs (8 atoms, 100 k-points): from 34 s to 43 s (both of those: bands at 6 k-points) on 16 vCPUs (AMD EPYC), summing to 3.2 min.", "HSE06+SOC single point with band energies, 4 runs (8 atoms, 100 k-points): from 3.3 min (bands at 3 k-points) to 4.3 min (bands at 6 k-points) on 32 vCPUs (AMD EPYC), summing to 15 min.", "Together these used 9.0 vCPU-hours."]}}